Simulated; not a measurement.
{"formula": "AlSnS2", "space_group": "P3m1", "property": "relaxed structure and formation energy", "method": {"name": "r²SCAN+rVV10", "program": "dft", "known_error": "On layered crystals in our tests, it missed measured formation enthalpies by 0.08 eV per atom and volumes by 1.9% on average. Its competing phases and elements may have used any of our builds. Put on one zero, their energies agreed within 0.13 meV per atom in nine of ten, but about one magnetic run in fifty ended in another state."}, "notes": ["A learned potential took the relaxation's first steps, and DFT finished it. No distortion of lower symmetry was looked for, except any that an order of spins or orbitals brings, so the crystal may be unstable against one.", "The values with spin–orbit coupling rest on a further run, with no atom moved. All the others leave it out.", "The hull is built from a list of measured and predicted phases of these elements, in the same method. Most of those were relaxed by a learned potential and then loosely by DFT, which in a few left the potential's cell as it was.", "The states at the Fermi level are averaged over about 0.1 eV.", "A label such as S1 counts that element's sites, in the structure's order.", "The formation energy is relative to fcc Al, grey Sn and orthorhombic S₈.", "Our list of phases has no other structure of this formula, so none was compared."], "structure": {"cell": {"a": 3.46, "c": 7.983}, "sites": [["Al", "1a", 0, 0, 0], ["Sn", "1b", "1/3", "2/3", 0.4933], ["S", "1b", "1/3", "2/3", 0.1724], ["S", "1c", "2/3", "1/3", 0.8415]], "relaxed_in": "r²SCAN+rVV10", "before_relaxation": {"source": "a calculated one from the Alexandria database", "space_group": "P3m1", "cell": {"a": 3.494, "c": 7.999}, "sites": [["Al", "1a", 0, 0, 0], ["Sn", "1b", "1/3", "2/3", 0.4968], ["S", "1b", "1/3", "2/3", 0.1711], ["S", "1c", "2/3", "1/3", 0.8399]]}}, "values": {"formation_energy_eV_per_atom": -0.842, "energy_above_hull_meV_per_atom": 79, "cohesive_energy_eV_per_atom": 4.18, "band_gap_eV": 0.0, "states_at_fermi_level_per_eV_per_atom": 0.13, "unenhanced_sommerfeld_coefficient_mJ_per_K2_per_mol_of_atoms": 0.31, "density_g_per_cm3": 4.21, "volume_Å3_per_atom": 20.69, "magnetic_order": "none", "formation_energy_with_spin_orbit_eV_per_atom": -0.839, "band_gap_with_spin_orbit_eV": 0.0, "states_at_fermi_level_with_spin_orbit_per_eV_per_atom": 0.13, "dimensions_of_bonding": 2, "is_polar": true, "nearest_neighbours_Å": {"Al–S": 2.36, "Sn–S": 2.56}, "neighbours": {"Al": "6 S (3 at 2.36 and 3 at 2.43 Å) [AlS₆ octahedron, angles 87 to 94°]", "Sn": "1 S at 2.56 Å [3 more S at 3.42 Å]", "S1": "3 Al at 2.43 Å and 1 Sn at 2.56 Å", "S2": "3 Al at 2.36 Å"}, "shortest_distances_of_other_pairs_Å": {"Al–Al": 3.46, "Sn–Sn": 3.46}, "lowest_mixture_of_other_formulas": [{"formula": "Al2Sn2S5", "space_group": "Pna2_1", "share_of_atoms": 0.562, "formation_energy_eV_per_atom": -0.937, "structure_is_by_analogy": true}, {"formula": "Al2S3", "space_group": "I4_1/amd", "share_of_atoms": 0.312, "formation_energy_eV_per_atom": -1.26, "structure_is_from": "the Materials Project"}, {"formula": "Sn", "share_of_atoms": 0.125}], "energy_above_that_mixture_meV_per_atom": 79}, "notes_on_the_results": {"notes": ["Through its 6 S, Al shares edges with 6 Al. That count leaves out Sn.", "The strongest bonds, judged by their lengths, form layers, and the shortest contact between those is Sn–S at 3.42 Å.", "No moments survive from a start with parallel spins."]}, "run_times": {"relaxation_and_ground_state": ["The learned potential PET-MAD, first guess at the structure, which DFT may not use (4 atoms): 13 s on 4 vCPUs (AMD EPYC).", "r²SCAN+rVV10 single point, 3 runs (4 atoms): from 10 s (500 k-points, light settings) to 16 s (500 k-points, spin-polarised, light settings) on 4 vCPUs (Intel Xeon), summing to 37 s.", "r²SCAN+rVV10 relaxation (4 atoms, 540 k-points, 9 steps): 22 s on 4 vCPUs (Intel Xeon).", "r²SCAN+rVV10 relaxation (4 atoms, 3,087 k-points, 6 steps): 20 s on 16 vCPUs (Intel Xeon).", "r²SCAN+rVV10 single point with band energies (4 atoms, 605 k-points, bands at 323 k-points): 23 s on 4 vCPUs (Intel Xeon).", "r²SCAN+rVV10 single point with density of states (4 atoms, 1,944 k-points): 38 s on 4 vCPUs (Intel Xeon).", "r²SCAN+rVV10+SOC single point with density of states (4 atoms, 1,944 k-points): 29 s on 16 vCPUs (Intel Xeon).", "Together these used 22 vCPU-minutes."]}}